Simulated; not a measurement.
{"formula": "Mo2MnGaN", "space_group": "P4/mmm", "property": "magnetocrystalline anisotropy and orbital moments", "method": {"name": "r²SCAN with spin–orbit coupling, in the projected form, by second variation, summed by tetrahedra", "program": "dft", "known_error": "On 20 ferromagnetic metals in our tests, given their measured structures and orders, it had the measured easy direction for 16 and the anisotropy constant within a factor of two for 10, but another order can reverse its sign. r²SCAN has no unique form for spins that can tilt. On 60 random magnets with small cells, in the DFT code but with smearing, older PAW data and coarser k-meshes, the spin–orbit part in its multicollinear form, which we trust less, differed from the projected form's by a median of 21%, and had the other sign for 6. In the projected form, second variation came within 10% of self-consistent runs for 56 of the 58 of those that had both."}, "notes": ["The anisotropy is for 0 K, and includes the dipolar energy. We haven't tested the orbital moments against measurements.", "The remaining notes are on the crystal's structure and ground state.", "r²SCAN can give a metal moments that are too large, or that the real one lacks, and can choose the wrong order."], "values": {"anisotropy_constant_MJ_per_m3": -1.52, "anisotropy_energy_meV_per_magnetic_atom": -0.62, "easy_plane_at_right_angles_to": "c", "direction_is_clear_of_the_k_point_error": true, "field_that_turns_it_out_of_the_plane_T": 9.9, "spin_magnetisation_T": 0.39, "orbital_moments_μB": {"spins along c": {"Mo": 0.002, "Mn": 0.031}, "spins along a": {"Mo": -0.003, "Mn": 0.04}}}, "structure": {"cell": {"a": 4.133, "c": 3.823}, "sites": [["Mo", "2e", 0, 0.5, 0.5], ["Mn", "1a", 0, 0, 0], ["Ga", "1c", 0.5, 0.5, 0], ["N", "1b", 0, 0, 0.5]], "relaxed_in": "r²SCAN", "starting_structure": "a calculated one from the Alexandria database"}, "ground_state": {"method": "r²SCAN", "program": "dft", "energy_above_hull_meV_per_atom": 128, "magnetic_order": "ferromagnetic"}, "notes_on_the_results": {"notes": ["Spin–orbit coupling is added to the collinear state by second variation. In r²SCAN the spin moments within atomic spheres are Mo −0.27, Mn 2.72, N −0.03 μB.", "The spins lie in the plane at right angles to c. Along c they cost 0.62 meV per magnetic atom more, so K = −1.52 MJ/m³, to within about 0.11 from the k-points and how they are summed.", "In meV per magnetic atom, the energy along a less that along c is made of −0.61 from spin–orbit coupling in second variation with smearing, −0.01 from removing the smearing and +0.00 from the dipolar fields between the atoms (without a sample's shape). Half the change in each element's spin–orbit energy is Mo −0.40, Mn −0.20, Ga −0.01, N −0.01. That splits what two elements cause together equally between them, and would add up to the first part if second order were exact.", "Orbital moments are means over a site's atoms, projected on orthogonalised (Löwdin) atomic orbitals, in second variation, and positive where parallel to the atom's spin.", "As a magnet it has no easy axis, and so no magnetic hardness.", "The dipolar part is summed over the spin density of the run without spin–orbit coupling. It leaves out each atom's field on itself, taking an atom to be all the points that lie nearest to it. With touching spheres as the atoms, it would be −0.02 meV per magnetic atom, in place of +0.00.", "In its projected form, r²SCAN sees the spin density only along the direction that is being tested, so a tilt of the spins away from that direction has no exchange field.", "The finest k-mesh has 5,488 points. The directions' energies are summed on it by tetrahedra, which have no smearing but converge more slowly with the k-mesh. The density, the spin and orbital moments and the elements' shares have a Gaussian smearing of 0.1 eV. The PAW data and the cutoff, of 561 eV, are the defaults of the DFT code."]}, "run_times": {"this_property": ["r²SCAN single point (5 atoms, 686 k-points, spin-polarised): 15 s on 4 vCPUs (Intel Xeon).", "NumPy and SciPy, dipolar sum over the spin density: 2 s on 4 vCPUs (Intel Xeon).", "r²SCAN single point with force-theorem magnetic anisotropy, continued from the converged state (5 atoms, 686 k-points, 5,488-point k-mesh for the non-self-consistent bands, spin-polarised): 1.7 min on 4 vCPUs (Intel Xeon).", "Together these used 7.9 vCPU-minutes."]}}